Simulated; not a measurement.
{"formula": "Sc2S3", "space_group": "R-3", "property": "surface energy and band edges", "of": {"face": "(0 0 0 1)", "termination": "half a plane of Sc, with 3 S at 1.61 Å beneath it as cut"}, "method": {"name": "r²SCAN on a slab, with HSE06 for the band edges that are marked so", "program": "dft", "known_error": "In our tests on ten faces, ionisation energies were on average 0.4 eV off in HSE06 and 0.8 in r²SCAN, and up to 1.1 and 1.7 too low (MgO), and seven faces' affinities 0.3 and 0.4 eV off on average, and up to 0.9 and 1.2; the surface energy is untested."}, "notes": ["The band edges are the crystal's own, and leave out the face's states in the gap.", "The cut leaves half of one plane on each side, and a face that ends in a whole plane can have very different values.", "The cut breaks 8.4 Sc–S (2.58 Å) bonds per nm², for the two new faces together.", "The slab is bare and stoichiometric. A learned potential (PET-OMat) chose its cut and starting positions, from which r²SCAN relaxed it, with its middle held. A reconstruction may have been missed.", "The remaining notes are on the crystal's structure and ground state.", "The gap in r²SCAN is typically 20 to 30% too narrow, by our tests."], "caution": "The crystal's structure or ground state is in some doubt; see the notes after the results.", "values": {"surface_energy_J_per_m2": 0.76, "ionisation_energy_eV": 4.47, "electron_affinity_eV": 2.68, "ionisation_energy_hse06_eV": 4.76, "electron_affinity_hse06_eV": 2.32, "gap_at_face_eV": 1.66, "empty_surface_states_below_conduction_bottom_eV": 0.13, "tensile_surface_stress_averaged_over_directions_N_per_m": -0.4, "outer_atoms_move_out_from_slab_middle_A": {"Sc": -0.43}}, "structure": {"cell": {"a": 6.425, "c": 18.255}, "sites": [["Sc", "3a", 0, 0, 0], ["Sc", "3b", 0, 0, 0.5], ["Sc", "6c", 0, 0, 0.1816], ["S", "18f", 0.0121, 0.3202, 0.0884]], "relaxed_in": "r²SCAN", "starting_structure": "a calculated one from the Alexandria database", "slab": {"atoms": 80, "thickness_A": 24.3, "surface_cell": {"a": 6.42, "b": 11.13, "gamma": 90.0}}}, "ground_state": {"method": "r²SCAN", "program": "dft", "energy_above_hull_meV_per_atom": 22, "magnetic_order": "none"}, "notes_on_the_results": {"notes": ["The remaining notes are on the crystal's structure and ground state.", "The crystal lies 22 meV per atom above another structure of this formula, one from the Materials Project in space group Fddd."]}, "run_times": {"this_property": ["The learned potential PET-OMat, first guess at the structure, which DFT may not use (10 atoms): 9 s on 4 vCPUs (AMD EPYC).", "The learned potential PET-OMat, screening and relaxations of candidate slabs, 3 runs (at most 128 atoms): from 48 s (1 face) to 7.7 min (14 faces) on 16 vCPUs, summing to 10 min.", "r²SCAN relaxation in a fixed cell, 6 runs (cell with vacuum): from 23 s (60 atoms, 6 k-points, 5 steps) to 45 s (80 atoms, 4 k-points, 4 steps) on 16 vCPUs, summing to 3.3 min.", "r²SCAN single point, 12 runs: from 10 s (60 atoms, 4 k-points, cell with vacuum) to 83 s (80 atoms, 8 k-points, cell with vacuum) on 16 vCPUs, summing to 6.4 min.", "r²SCAN single point, 4 runs: from 7 s (10 atoms, 60 k-points) to 13 s (20 atoms, 32 k-points) on 4 vCPUs (AMD EPYC), summing to 40 s.", "r²SCAN single point with band energies, 3 runs (80 atoms, cell with vacuum): from 52 s (8 k-points, bands at 17 k-points) to 60 s (6 k-points, bands at 17 k-points) on 16 vCPUs (AMD EPYC), summing to 2.8 min.", "r²SCAN single point with band energies (10 atoms, 50 k-points, bands at 1 k-point): 5 s on 4 vCPUs (AMD EPYC).", "HSE06 single point with band energies (10 atoms, 50 k-points, bands at 2 k-points): 14 s on 16 vCPUs (AMD EPYC).", "HSE06 single point, 3 runs (4 k-points, cell with vacuum): from 57 s to 2.1 min (both of those: 60 atoms) on 16 vCPUs, summing to 4.4 min.", "Together these used 7.3 vCPU-hours.", "These runs were for 4 cuts of its faces together."]}}